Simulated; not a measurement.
{"material": "amorphous Sn₀.₇La₀.₃O₁.₈₅ on 4H-SiC", "family": "amorphous insulators on GaN and silicon carbide", "design": {"channel": "4H-SiC", "host": "Sn", "guest": "La", "share": 0.3, "nitrogen": 0}, "what": "one periodic stack of amorphous Sn₀.₇La₀.₃O₁.₈₅ and 4H-SiC(0001), with two interfaces", "formula": "La10Sn24C120H24O75Si120", "method": "Quenched from the melt with the learned potential PET-MAD, and partly relaxed in r²SCAN with the channel's inner planes held. The barriers use this stack's line-up, HSE06 edges for the channel, and dielectric-dependent PBE0 edges for the vibrating glass. The channel is two mirrored halves, whose backs are capped with hydrogen and face each other across a gap.", "check_against_measurements": {"summary": "Barriers for holes were compared with 18 photoemission values from three groups, mostly of simple oxides on GaN. A change of insulator within one group's values was 0.63 eV off, against 1.03 eV for predicting no change, but among the metal oxides alone it was hardly better than predicting no change. Barriers for electrons failed the same check (1.6 eV off, no better than no change), and oxynitrides, the interface's own dipole and the other properties are unchecked.", "properties": {"barrier for holes": {"bar": "missed, with an error in a change of 0.63 eV, where 0.5 was allowed and predicting no change gives 1.03", "least_change_taken_as_resolved": "0.65 eV"}}, "failed": {"barrier for electrons": "an error in a change of 1.63 eV, against a bar of 0.50 and 1.60 for predicting no change"}}, "known_limit": "Against 12 measured cases on GaN and SiC, ten of this method's conduction edges were within about 0.8 eV, as often high as low. MgO's was about 3 eV too low, and that of an oxide of Al and Ti 1.5 eV too high. So a change in the barrier for electrons between insulators was no better than predicting none.", "caveats": ["By our own rule, a cell is partly crystallised if its cations' strongest Bragg peak is over half a perfect crystal's. Glassy ones have 0.15 to 0.4 of it, and some lie between.", "The hybrid's gaps of these glasses can miss those of real films by about 2 eV either way. Silica's is 9.9 eV against a measured 8.9 (Afanas'ev and Stesmans, 2000), and MgO's barriers on GaN are 2.3 eV for holes and 0.1 for electrons, against a measured 1.2 and 2.8 (Supardan and colleagues, 2019)."], "quench_ps": 13.8, "partly_crystallised": false, "strongest_bragg_peak_of_the_cations": 0.288, "barriers_ev": {"electrons": -1.588, "holes": 2.298}, "r2scan_gap_at_one_k_point_ev": 0.855, "largest_force_left_ev_angstrom": 0.37, "structure_from_learned_potential": {"lattice_angstrom": [[9.228, 5.328, 0.0], [-9.228, 5.328, 0.0], [0.0, 0.0, 44.666]], "sites_fractional": [["Si", 0.997, 0.5082, 0.616], ["Si", 0.162, 0.8374, 0.613], ["Si", 0.9942, 0.0014, 0.6158], ["Si", 0.1629, 0.3338, 0.6151], ["Si", 0.3263, 0.6663, 0.613], ["Si", 0.3296, 0.1715, 0.6142], ["Si", 0.4942, 0.5002, 0.6135], ["Si", 0.6612, 0.8332, 0.612], ["Si", 0.4916, 0.0033, 0.6115], ["Si", 0.6595, 0.331, 0.6156], ["Si", 0.8274, 0.6665, 0.6135], ["Si", 0.8224, 0.1614, 0.6148], ["C", 0.1624, 0.6692, 0.5991], ["C", 0.3275, 0.0046, 0.599], ["C", 0.1625, 0.1679, 0.6003], ["C", 0.3279, 0.4994, 0.5994], ["C", 0.4945, 0.8352, 0.5992], ["C", 0.4967, 0.3348, 0.5996], ["C", 0.6613, 0.6662, 0.5995], ["C", 0.8286, 0.0001, 0.5993], ["C", 0.6619, 0.1675, 0.5992], ["C", 0.8275, 0.4987, 0.6006], ["C", 0.9936, 0.8342, 0.5996], ["C", 0.9941, 0.3343, 0.6026], ["Si", 0.1655, 0.6667, 0.5573], ["Si", 0.3322, 0.0011, 0.557], ["Si", 0.166, 0.1668, 0.5579], ["Si", 0.3321, 0.4992, 0.5574], ["Si", 0.4991, 0.8338, 0.557], ["Si", 0.4995, 0.3335, 0.5575], ["Si", 0.666, 0.6664, 0.5572], ["Si", 0.833, 0.0003, 0.5574], ["Si", 0.6664, 0.1672, 0.5573], ["Si", 0.8324, 0.4995, 0.558], ["Si", 0.9987, 0.8336, 0.5576], ["Si", 0.9989, 0.3337, 0.5586], ["C", 0.1667, 0.5, 0.5432], ["C", 0.3333, 0.8333, 0.5432], ["C", 0.1667, 1.0, 0.5432], ["C", 0.3333, 0.3333, 0.5432], ["C", 0.5, 0.6667, 0.5432], ["C", 0.5, 0.1667, 0.5432], ["C", 0.6667, 0.5, 0.5432], ["C", 0.8333, 0.8333, 0.5432], ["C", 0.6667, 1.0, 0.5432], ["C", 0.8333, 0.3333, 0.5432], ["C", 0.0, 0.6667, 0.5432], ["C", 0.0, 0.1667, 0.5432], ["Si", 0.1667, 0.5, 0.5008], ["Si", 0.3333, 0.8333, 0.5008], ["Si", 0.1667, 1.0, 0.5008], ["Si", 0.3333, 0.3333, 0.5008], ["Si", 0.5, 0.6667, 0.5008], ["Si", 0.5, 0.1667, 0.5008], ["Si", 0.6667, 0.5, 0.5008], ["Si", 0.8333, 0.8333, 0.5008], ["Si", 0.6667, 1.0, 0.5008], ["Si", 0.8333, 0.3333, 0.5008], ["Si", 0.0, 0.6667, 0.5008], ["Si", 0.0, 0.1667, 0.5008], ["C", 0.1667, 0.6667, 0.4867], ["C", 0.3333, 0.0, 0.4867], ["C", 0.1667, 0.1667, 0.4867], ["C", 0.3333, 0.5, 0.4867], ["C", 0.5, 0.8333, 0.4867], ["C", 0.5, 0.3333, 0.4867], ["C", 0.6667, 0.6667, 0.4867], ["C", 0.8333, 0.0, 0.4867], ["C", 0.6667, 0.1667, 0.4867], ["C", 0.8333, 0.5, 0.4867], ["C", 0.0, 0.8333, 0.4867], ["C", 0.0, 0.3333, 0.4867], ["Si", 0.1667, 0.6667, 0.4444], ["Si", 0.3333, 0.0, 0.4444], ["Si", 0.1667, 0.1667, 0.4444], ["Si", 0.3333, 0.5, 0.4444], ["Si", 0.5, 0.8333, 0.4444], ["Si", 0.5, 0.3333, 0.4444], ["Si", 0.6667, 0.6667, 0.4444], ["Si", 0.8333, 0.0, 0.4444], ["Si", 0.6667, 0.1667, 0.4444], ["Si", 0.8333, 0.5, 0.4444], ["Si", 0.0, 0.8333, 0.4444], ["Si", 0.0, 0.3333, 0.4444], ["C", 1.0, 0.5, 0.4305], ["C", 0.1667, 0.8333, 0.4305], ["C", 0.0, 0.0, 0.4305], ["C", 0.1667, 0.3333, 0.4305], ["C", 0.3333, 0.6667, 0.4305], ["C", 0.3333, 0.1667, 0.4305], ["C", 0.5, 0.5, 0.4305], ["C", 0.6667, 0.8333, 0.4305], ["C", 0.5, 1.0, 0.4305], ["C", 0.6667, 0.3333, 0.4305], ["C", 0.8333, 0.6667, 0.4305], ["C", 0.8333, 0.1667, 0.4305], ["Si", 1.0, 0.5, 0.3881], ["Si", 0.1667, 0.8333, 0.3881], ["Si", 0.0, 0.0, 0.3881], ["Si", 0.1667, 0.3333, 0.3881], ["Si", 0.3333, 0.6667, 0.3881], ["Si", 0.3333, 0.1667, 0.3881], ["Si", 0.5, 0.5, 0.3881], ["Si", 0.6667, 0.8333, 0.3881], ["Si", 0.5, 1.0, 0.3881], ["Si", 0.6667, 0.3333, 0.3881], ["Si", 0.8333, 0.6667, 0.3881], ["Si", 0.8333, 0.1667, 0.3881], ["C", 0.1667, 0.6667, 0.3739], ["C", 0.3333, 0.0, 0.3739], ["C", 0.1667, 0.1667, 0.3739], ["C", 0.3333, 0.5, 0.3739], ["C", 0.5, 0.8333, 0.3739], ["C", 0.5, 0.3333, 0.3739], ["C", 0.6667, 0.6667, 0.3739], ["C", 0.8333, 0.0, 0.3739], ["C", 0.6667, 0.1667, 0.3739], ["C", 0.8333, 0.5, 0.3739], ["C", 0.0, 0.8333, 0.3739], ["C", 0.0, 0.3333, 0.3739], ["H", 0.1667, 0.6667, 0.35], ["H", 0.3333, 0.0, 0.35], ["H", 0.1667, 0.1667, 0.35], ["H", 0.3333, 0.5, 0.35], ["H", 0.5, 0.8333, 0.35], ["H", 0.5, 0.3333, 0.35], ["H", 0.6667, 0.6667, 0.35], ["H", 0.8333, 0.0, 0.35], ["H", 0.6667, 0.1667, 0.35], ["H", 0.8333, 0.5, 0.35], ["H", 0.0, 0.8333, 0.35], ["H", 0.0, 0.3333, 0.35], ["Si", 0.0021, 0.4971, 0.9999], ["Si", 0.1713, 0.8357, 0.9968], ["Si", 0.0055, 0.0028, 0.999], ["Si", 0.1723, 0.3368, 0.9994], ["Si", 0.3407, 0.671, 0.9975], ["Si", 0.3372, 0.1714, 0.9989], ["Si", 0.5056, 0.5037, 0.0007], ["Si", 0.6716, 0.8351, 0.9997], ["Si", 0.5055, 0.0054, 0.9979], ["Si", 0.6718, 0.3357, 0.0001], ["Si", 0.8391, 0.6701, 0.0009], ["Si", 0.8378, 0.1645, 0.0001], ["C", 0.1718, 0.6686, 0.0125], ["C", 0.3363, 0.0032, 0.0128], ["C", 0.1713, 0.1699, 0.0141], ["C", 0.339, 0.5048, 0.0139], ["C", 0.504, 0.8369, 0.0132], ["C", 0.5039, 0.3359, 0.0142], ["C", 0.6706, 0.6682, 0.0148], ["C", 0.8373, 0.9985, 0.0146], ["C", 0.6707, 0.1691, 0.0142], ["C", 0.837, 0.5018, 0.0148], ["C", 0.006, 0.8358, 0.0138], ["C", 0.0047, 0.3329, 0.0146], ["Si", 0.168, 0.6674, 0.0551], ["Si", 0.3335, 0.0003, 0.0552], ["Si", 0.1672, 0.167, 0.0559], ["Si", 0.3341, 0.5012, 0.0559], ["Si", 0.5004, 0.8341, 0.0554], ["Si", 0.5004, 0.3334, 0.0561], ["Si", 0.6672, 0.667, 0.0564], ["Si", 0.834, 0.9996, 0.0561], ["Si", 0.667, 0.1668, 0.0559], ["Si", 0.8339, 0.5001, 0.0563], ["Si", 0.0016, 0.834, 0.0557], ["Si", 0.0009, 0.3331, 0.0561], ["C", 0.1667, 0.5, 0.0703], ["C", 0.3333, 0.8333, 0.0703], ["C", 0.1667, 1.0, 0.0703], ["C", 0.3333, 0.3333, 0.0703], ["C", 0.5, 0.6667, 0.0703], ["C", 0.5, 0.1667, 0.0703], ["C", 0.6667, 0.5, 0.0703], ["C", 0.8333, 0.8333, 0.0703], ["C", 0.6667, 1.0, 0.0703], ["C", 0.8333, 0.3333, 0.0703], ["C", 0.0, 0.6667, 0.0703], ["C", 0.0, 0.1667, 0.0703], ["Si", 0.1667, 0.5, 0.1127], ["Si", 0.3333, 0.8333, 0.1127], ["Si", 0.1667, 1.0, 0.1127], ["Si", 0.3333, 0.3333, 0.1127], ["Si", 0.5, 0.6667, 0.1127], ["Si", 0.5, 0.1667, 0.1127], ["Si", 0.6667, 0.5, 0.1127], ["Si", 0.8333, 0.8333, 0.1127], ["Si", 0.6667, 1.0, 0.1127], ["Si", 0.8333, 0.3333, 0.1127], ["Si", 0.0, 0.6667, 0.1127], ["Si", 0.0, 0.1667, 0.1127], ["C", 0.1667, 0.6667, 0.1269], ["C", 0.3333, 0.0, 0.1269], ["C", 0.1667, 0.1667, 0.1269], ["C", 0.3333, 0.5, 0.1269], ["C", 0.5, 0.8333, 0.1269], ["C", 0.5, 0.3333, 0.1269], ["C", 0.6667, 0.6667, 0.1269], ["C", 0.8333, 0.0, 0.1269], ["C", 0.6667, 0.1667, 0.1269], ["C", 0.8333, 0.5, 0.1269], ["C", 0.0, 0.8333, 0.1269], ["C", 0.0, 0.3333, 0.1269], ["Si", 0.1667, 0.6667, 0.1691], ["Si", 0.3333, 0.0, 0.1691], ["Si", 0.1667, 0.1667, 0.1691], ["Si", 0.3333, 0.5, 0.1691], ["Si", 0.5, 0.8333, 0.1691], ["Si", 0.5, 0.3333, 0.1691], ["Si", 0.6667, 0.6667, 0.1691], ["Si", 0.8333, 0.0, 0.1691], ["Si", 0.6667, 0.1667, 0.1691], ["Si", 0.8333, 0.5, 0.1691], ["Si", 0.0, 0.8333, 0.1691], ["Si", 0.0, 0.3333, 0.1691], ["C", 1.0, 0.5, 0.1831], ["C", 0.1667, 0.8333, 0.1831], ["C", 0.0, 0.0, 0.1831], ["C", 0.1667, 0.3333, 0.1831], ["C", 0.3333, 0.6667, 0.1831], ["C", 0.3333, 0.1667, 0.1831], ["C", 0.5, 0.5, 0.1831], ["C", 0.6667, 0.8333, 0.1831], ["C", 0.5, 1.0, 0.1831], ["C", 0.6667, 0.3333, 0.1831], ["C", 0.8333, 0.6667, 0.1831], ["C", 0.8333, 0.1667, 0.1831], ["Si", 1.0, 0.5, 0.2255], ["Si", 0.1667, 0.8333, 0.2255], ["Si", 0.0, 0.0, 0.2255], ["Si", 0.1667, 0.3333, 0.2255], ["Si", 0.3333, 0.6667, 0.2255], ["Si", 0.3333, 0.1667, 0.2255], ["Si", 0.5, 0.5, 0.2255], ["Si", 0.6667, 0.8333, 0.2255], ["Si", 0.5, 1.0, 0.2255], ["Si", 0.6667, 0.3333, 0.2255], ["Si", 0.8333, 0.6667, 0.2255], ["Si", 0.8333, 0.1667, 0.2255], ["C", 0.1667, 0.6667, 0.2396], ["C", 0.3333, 0.0, 0.2396], ["C", 0.1667, 0.1667, 0.2396], ["C", 0.3333, 0.5, 0.2396], ["C", 0.5, 0.8333, 0.2396], ["C", 0.5, 0.3333, 0.2396], ["C", 0.6667, 0.6667, 0.2396], ["C", 0.8333, 0.0, 0.2396], ["C", 0.6667, 0.1667, 0.2396], ["C", 0.8333, 0.5, 0.2396], ["C", 0.0, 0.8333, 0.2396], ["C", 0.0, 0.3333, 0.2396], ["H", 0.1667, 0.6667, 0.2636], ["H", 0.3333, 0.0, 0.2636], ["H", 0.1667, 0.1667, 0.2636], ["H", 0.3333, 0.5, 0.2636], ["H", 0.5, 0.8333, 0.2636], ["H", 0.5, 0.3333, 0.2636], ["H", 0.6667, 0.6667, 0.2636], ["H", 0.8333, 0.0, 0.2636], ["H", 0.6667, 0.1667, 0.2636], ["H", 0.8333, 0.5, 0.2636], ["H", 0.0, 0.8333, 0.2636], ["H", 0.0, 0.3333, 0.2636], ["O", 0.6735, 0.3428, 0.9636], ["O", 0.3745, 0.0564, 0.8679], ["O", 0.6789, 0.6621, 0.9109], ["La", 0.6972, 0.9967, 0.8652], ["Sn", 0.6095, 0.9631, 0.6726], ["Sn", 0.2382, 0.6155, 0.6884], ["O", 0.7129, 0.2941, 0.7556], ["O", 0.973, 0.9923, 0.7472], ["La", 0.388, 0.0489, 0.9235], ["La", 0.2408, 0.7737, 0.7851], ["Sn", 0.3332, 0.354, 0.6788], ["O", 0.132, 0.8772, 0.8251], ["O", 0.0561, 0.6057, 0.8431], ["O", 0.8533, 0.9534, 0.8096], ["O", 0.9304, 0.2298, 0.7411], ["O", 0.2822, 0.2177, 0.7685], ["O", 0.3958, 0.5309, 0.9081], ["O", 0.33, 0.6648, 0.6489], ["O", 0.6971, 0.4553, 0.8575], ["Sn", 0.9, 0.7449, 0.7463], ["Sn", 0.3354, 0.628, 0.8482], ["O", 0.6346, 0.1187, 0.8303], ["O", 0.8225, 0.6663, 0.6504], ["La", 0.2371, 0.4452, 0.7562], ["La", 0.1193, 0.6187, 0.9242], ["La", 0.96, 0.1426, 0.691], ["O", 0.8121, 0.6406, 0.788], ["O", 0.3519, 0.6743, 0.9605], ["O", 0.9187, 0.8033, 0.7021], ["O", 0.8357, 0.1524, 0.965], ["O", 0.2093, 0.1931, 0.9069], ["O", 0.1553, 0.8536, 0.9001], ["Sn", 0.5582, 0.2326, 0.8546], ["Sn", 0.5282, 0.7203, 0.9322], ["Sn", 0.0886, 0.2383, 0.879], ["O", 0.1684, 0.3341, 0.6522], ["O", 0.6124, 0.1076, 0.7034], ["O", 0.0535, 0.365, 0.9074], ["Sn", 0.0034, 0.7122, 0.675], ["La", 0.8237, 0.2751, 0.9266], ["O", 0.5072, 0.0162, 0.9622], ["O", 0.6739, 0.8244, 0.9637], ["O", 0.1746, 0.8367, 0.9605], ["O", 0.1631, 0.8499, 0.6489], ["O", 0.1294, 0.7024, 0.7057], ["Sn", 0.4915, 0.1786, 0.6814], ["O", 0.385, 0.828, 0.831], ["O", 0.0186, 0.0113, 0.9634], ["O", 0.2851, 0.7073, 0.883], ["Sn", 0.9123, 0.0986, 0.7752], ["O", 0.9922, 0.4814, 0.9646], ["O", 0.4435, 0.4753, 0.7911], ["O", 0.0844, 0.5439, 0.7621], ["O", 0.4459, 0.0038, 0.7643], ["O", 0.5103, 0.2532, 0.8064], ["O", 0.5223, 0.3662, 0.9128], ["Sn", 0.5564, 0.5194, 0.8777], ["O", 0.575, 0.8826, 0.9058], ["O", 0.6918, 0.009, 0.7733], ["O", 0.1907, 0.2206, 0.7109], ["O", 0.3455, 0.1894, 0.9622], ["Sn", 0.2363, 0.8461, 0.8597], ["O", 0.5121, 0.5067, 0.9632], ["O", 0.2094, 0.4131, 0.8518], ["Sn", 0.9715, 0.8804, 0.9262], ["O", 0.65, 0.8262, 0.6489], ["O", 0.5386, 0.663, 0.8489], ["O", 0.1895, 0.3513, 0.9636], ["Sn", 0.3324, 0.3476, 0.9356], ["Sn", 0.3294, 0.2804, 0.8134], ["O", 0.6795, 0.6762, 0.7439], ["O", 0.0649, 0.2799, 0.7942], ["O", 0.7123, 0.9285, 0.7079], ["O", 0.1518, 0.1492, 0.8372], ["Sn", 0.9918, 0.9417, 0.8395], ["O", 0.436, 0.8109, 0.6987], ["O", 0.3621, 0.5271, 0.704], ["O", 0.938, 0.0128, 0.8776], ["O", 0.4398, 0.7352, 0.7616], ["O", 0.6468, 0.3158, 0.6518], ["O", 0.067, 0.4215, 0.7041], ["O", 0.3292, 0.0496, 0.709], ["Sn", 0.6174, 0.1518, 0.7882], ["O", 0.5049, 0.3612, 0.7022], ["O", 0.4922, 0.5019, 0.6502], ["O", 0.1126, 0.8594, 0.7558], ["O", 0.6362, 0.1707, 0.8899], ["La", 0.5855, 0.4151, 0.754], ["O", 0.9889, 0.0122, 0.6514], ["Sn", 0.9216, 0.4168, 0.7359], ["Sn", 0.1947, 0.0607, 0.7372], ["La", 0.6194, 0.7282, 0.794], ["O", 0.8321, 0.5404, 0.7266], ["O", 0.9224, 0.2322, 0.8534], ["Sn", 0.7045, 0.5131, 0.937], ["O", 0.2359, 0.561, 0.8072], ["O", 0.8642, 0.514, 0.9147], ["O", 0.4806, 0.0098, 0.6485], ["O", 0.008, 0.5398, 0.6521], ["O", 0.4253, 0.3357, 0.8544], ["O", 0.8413, 0.7375, 0.8477], ["O", 0.3402, 0.1891, 0.6517], ["La", 0.656, 0.6772, 0.6894], ["Sn", 0.863, 0.5792, 0.8286], ["O", 0.8387, 0.6729, 0.9646], ["Sn", 0.0305, 0.4028, 0.8254], ["Sn", 0.5417, 0.9213, 0.7364], ["O", 0.8487, 0.3968, 0.8098], ["O", 0.7953, 0.1353, 0.6513]]}, "structure_after_r2scan": {"lattice_angstrom": [[9.228, 5.328, 0.0], [-9.228, 5.328, 0.0], [0.0, 0.0, 44.666]], "sites_fractional": [["Si", 0.9971, 0.504, 0.6155], ["Si", 0.1625, 0.8347, 0.6129], ["Si", 0.9945, 0.9985, 0.6154], ["Si", 0.1629, 0.3314, 0.6149], ["Si", 0.3269, 0.6642, 0.613], ["Si", 0.3298, 0.1685, 0.6138], ["Si", 0.4949, 0.4981, 0.6133], ["Si", 0.6618, 0.8307, 0.6119], ["Si", 0.4921, 0.0002, 0.6115], ["Si", 0.6603, 0.3286, 0.6152], ["Si", 0.828, 0.664, 0.6131], ["Si", 0.8223, 0.1586, 0.6147], ["C", 0.1628, 0.6668, 0.5992], ["C", 0.3281, 0.0019, 0.5992], ["C", 0.1626, 0.1656, 0.6004], ["C", 0.3282, 0.4976, 0.5996], ["C", 0.495, 0.8328, 0.5994], ["C", 0.4969, 0.3327, 0.5997], ["C", 0.6619, 0.6642, 0.5995], ["C", 0.8291, 0.9978, 0.5994], ["C", 0.6619, 0.165, 0.5993], ["C", 0.828, 0.4965, 0.6006], ["C", 0.9943, 0.8321, 0.5996], ["C", 0.994, 0.3315, 0.6026], ["Si", 0.1656, 0.6664, 0.5573], ["Si", 0.3323, 0.0007, 0.5569], ["Si", 0.1661, 0.1664, 0.5578], ["Si", 0.3321, 0.4989, 0.5573], ["Si", 0.4992, 0.8334, 0.557], ["Si", 0.4996, 0.3332, 0.5574], ["Si", 0.6661, 0.666, 0.5571], ["Si", 0.8329, 0.9997, 0.5573], ["Si", 0.6664, 0.1667, 0.5572], ["Si", 0.8324, 0.499, 0.5578], ["Si", 0.9988, 0.8332, 0.5575], ["Si", 0.9988, 0.3329, 0.5584], ["C", 0.1667, 0.5, 0.5432], ["C", 0.3333, 0.8333, 0.5432], ["C", 0.1667, 1.0, 0.5432], ["C", 0.3333, 0.3333, 0.5432], ["C", 0.5, 0.6667, 0.5432], ["C", 0.5, 0.1667, 0.5432], ["C", 0.6667, 0.5, 0.5432], ["C", 0.8333, 0.8333, 0.5432], ["C", 0.6667, 1.0, 0.5432], ["C", 0.8333, 0.3333, 0.5432], ["C", 0.0, 0.6667, 0.5432], ["C", 0.0, 0.1667, 0.5432], ["Si", 0.1667, 0.5, 0.5008], ["Si", 0.3333, 0.8333, 0.5008], ["Si", 0.1667, 1.0, 0.5008], ["Si", 0.3333, 0.3333, 0.5008], ["Si", 0.5, 0.6667, 0.5008], ["Si", 0.5, 0.1667, 0.5008], ["Si", 0.6667, 0.5, 0.5008], ["Si", 0.8333, 0.8333, 0.5008], ["Si", 0.6667, 1.0, 0.5008], ["Si", 0.8333, 0.3333, 0.5008], ["Si", 0.0, 0.6667, 0.5008], ["Si", 0.0, 0.1667, 0.5008], ["C", 0.1667, 0.6667, 0.4867], ["C", 0.3333, 0.0, 0.4867], ["C", 0.1667, 0.1667, 0.4867], ["C", 0.3333, 0.5, 0.4867], ["C", 0.5, 0.8333, 0.4867], ["C", 0.5, 0.3333, 0.4867], ["C", 0.6667, 0.6667, 0.4867], ["C", 0.8333, 0.0, 0.4867], ["C", 0.6667, 0.1667, 0.4867], ["C", 0.8333, 0.5, 0.4867], ["C", 0.0, 0.8333, 0.4867], ["C", 0.0, 0.3333, 0.4867], ["Si", 0.1667, 0.6667, 0.4444], ["Si", 0.3333, 0.0, 0.4444], ["Si", 0.1667, 0.1667, 0.4444], ["Si", 0.3333, 0.5, 0.4444], ["Si", 0.5, 0.8333, 0.4444], ["Si", 0.5, 0.3333, 0.4444], ["Si", 0.6667, 0.6667, 0.4444], ["Si", 0.8333, 0.0, 0.4444], ["Si", 0.6667, 0.1667, 0.4444], ["Si", 0.8333, 0.5, 0.4444], ["Si", 0.0, 0.8333, 0.4444], ["Si", 0.0, 0.3333, 0.4444], ["C", 1.0, 0.5, 0.4305], ["C", 0.1667, 0.8333, 0.4305], ["C", 0.0, 0.0, 0.4305], ["C", 0.1667, 0.3333, 0.4305], ["C", 0.3333, 0.6667, 0.4305], ["C", 0.3333, 0.1667, 0.4305], ["C", 0.5, 0.5, 0.4305], ["C", 0.6667, 0.8333, 0.4305], ["C", 0.5, 1.0, 0.4305], ["C", 0.6667, 0.3333, 0.4305], ["C", 0.8333, 0.6667, 0.4305], ["C", 0.8333, 0.1667, 0.4305], ["Si", 1.0, 0.5, 0.3881], ["Si", 0.1667, 0.8333, 0.3881], ["Si", 0.0, 0.0, 0.3881], ["Si", 0.1667, 0.3333, 0.3881], ["Si", 0.3333, 0.6667, 0.3881], ["Si", 0.3333, 0.1667, 0.3881], ["Si", 0.5, 0.5, 0.3881], ["Si", 0.6667, 0.8333, 0.3881], ["Si", 0.5, 1.0, 0.3881], ["Si", 0.6667, 0.3333, 0.3881], ["Si", 0.8333, 0.6667, 0.3881], ["Si", 0.8333, 0.1667, 0.3881], ["C", 0.1667, 0.6667, 0.3739], ["C", 0.3333, 0.0, 0.3739], ["C", 0.1667, 0.1667, 0.3739], ["C", 0.3333, 0.5, 0.3739], ["C", 0.5, 0.8333, 0.3739], ["C", 0.5, 0.3333, 0.3739], ["C", 0.6667, 0.6667, 0.3739], ["C", 0.8333, 0.0, 0.3739], ["C", 0.6667, 0.1667, 0.3739], ["C", 0.8333, 0.5, 0.3739], ["C", 0.0, 0.8333, 0.3739], ["C", 0.0, 0.3333, 0.3739], ["H", 0.1667, 0.6667, 0.35], ["H", 0.3333, 0.0, 0.35], ["H", 0.1667, 0.1667, 0.35], ["H", 0.3333, 0.5, 0.35], ["H", 0.5, 0.8333, 0.35], ["H", 0.5, 0.3333, 0.35], ["H", 0.6667, 0.6667, 0.35], ["H", 0.8333, 0.0, 0.35], ["H", 0.6667, 0.1667, 0.35], ["H", 0.8333, 0.5, 0.35], ["H", 0.0, 0.8333, 0.35], ["H", 0.0, 0.3333, 0.35], ["Si", 0.0008, 0.4949, 0.0007], ["Si", 0.1709, 0.8346, 0.9991], ["Si", 0.003, 0.0008, 0.9993], ["Si", 0.1722, 0.3367, 0.9995], ["Si", 0.3412, 0.6693, 0.9985], ["Si", 0.3372, 0.1694, 0.9996], ["Si", 0.5059, 0.502, 0.0008], ["Si", 0.6712, 0.8344, 0.9997], ["Si", 0.5062, 0.0035, 0.9985], ["Si", 0.6708, 0.3337, 0.0005], ["Si", 0.8394, 0.67, 0.0012], ["Si", 0.8376, 0.1647, 0.0006], ["C", 0.171, 0.667, 0.0123], ["C", 0.3366, 0.0014, 0.0128], ["C", 0.1696, 0.1678, 0.0132], ["C", 0.3392, 0.5031, 0.0138], ["C", 0.5042, 0.8357, 0.0133], ["C", 0.5034, 0.3344, 0.014], ["C", 0.6713, 0.6675, 0.0141], ["C", 0.837, 0.9979, 0.0143], ["C", 0.6708, 0.1682, 0.0141], ["C", 0.8363, 0.5018, 0.0141], ["C", 0.0052, 0.8352, 0.0137], ["C", 0.0047, 0.3321, 0.0147], ["Si", 0.168, 0.6668, 0.0557], ["Si", 0.334, 0.0002, 0.0558], ["Si", 0.1666, 0.1666, 0.0559], ["Si", 0.3343, 0.5008, 0.0562], ["Si", 0.5006, 0.8339, 0.0558], ["Si", 0.5004, 0.3333, 0.0564], ["Si", 0.6672, 0.6666, 0.0565], ["Si", 0.834, 0.9994, 0.0563], ["Si", 0.6671, 0.1668, 0.0562], ["Si", 0.8335, 0.5001, 0.0565], ["Si", 0.0009, 0.8338, 0.0563], ["Si", 0.0011, 0.3328, 0.0564], ["C", 0.1667, 0.5, 0.0703], ["C", 0.3333, 0.8333, 0.0703], ["C", 0.1667, 1.0, 0.0703], ["C", 0.3333, 0.3333, 0.0703], ["C", 0.5, 0.6667, 0.0703], ["C", 0.5, 0.1667, 0.0703], ["C", 0.6667, 0.5, 0.0703], ["C", 0.8333, 0.8333, 0.0703], ["C", 0.6667, 1.0, 0.0703], ["C", 0.8333, 0.3333, 0.0703], ["C", 0.0, 0.6667, 0.0703], ["C", 0.0, 0.1667, 0.0703], ["Si", 0.1667, 0.5, 0.1127], ["Si", 0.3333, 0.8333, 0.1127], ["Si", 0.1667, 1.0, 0.1127], ["Si", 0.3333, 0.3333, 0.1127], ["Si", 0.5, 0.6667, 0.1127], ["Si", 0.5, 0.1667, 0.1127], ["Si", 0.6667, 0.5, 0.1127], ["Si", 0.8333, 0.8333, 0.1127], ["Si", 0.6667, 1.0, 0.1127], ["Si", 0.8333, 0.3333, 0.1127], ["Si", 0.0, 0.6667, 0.1127], ["Si", 0.0, 0.1667, 0.1127], ["C", 0.1667, 0.6667, 0.1269], ["C", 0.3333, 0.0, 0.1269], ["C", 0.1667, 0.1667, 0.1269], ["C", 0.3333, 0.5, 0.1269], ["C", 0.5, 0.8333, 0.1269], ["C", 0.5, 0.3333, 0.1269], ["C", 0.6667, 0.6667, 0.1269], ["C", 0.8333, 0.0, 0.1269], ["C", 0.6667, 0.1667, 0.1269], ["C", 0.8333, 0.5, 0.1269], ["C", 0.0, 0.8333, 0.1269], ["C", 0.0, 0.3333, 0.1269], ["Si", 0.1667, 0.6667, 0.1691], ["Si", 0.3333, 0.0, 0.1691], ["Si", 0.1667, 0.1667, 0.1691], ["Si", 0.3333, 0.5, 0.1691], ["Si", 0.5, 0.8333, 0.1691], ["Si", 0.5, 0.3333, 0.1691], ["Si", 0.6667, 0.6667, 0.1691], ["Si", 0.8333, 0.0, 0.1691], ["Si", 0.6667, 0.1667, 0.1691], ["Si", 0.8333, 0.5, 0.1691], ["Si", 0.0, 0.8333, 0.1691], ["Si", 0.0, 0.3333, 0.1691], ["C", 1.0, 0.5, 0.1831], ["C", 0.1667, 0.8333, 0.1831], ["C", 0.0, 0.0, 0.1831], ["C", 0.1667, 0.3333, 0.1831], ["C", 0.3333, 0.6667, 0.1831], ["C", 0.3333, 0.1667, 0.1831], ["C", 0.5, 0.5, 0.1831], ["C", 0.6667, 0.8333, 0.1831], ["C", 0.5, 1.0, 0.1831], ["C", 0.6667, 0.3333, 0.1831], ["C", 0.8333, 0.6667, 0.1831], ["C", 0.8333, 0.1667, 0.1831], ["Si", 1.0, 0.5, 0.2255], ["Si", 0.1667, 0.8333, 0.2255], ["Si", 0.0, 0.0, 0.2255], ["Si", 0.1667, 0.3333, 0.2255], ["Si", 0.3333, 0.6667, 0.2255], ["Si", 0.3333, 0.1667, 0.2255], ["Si", 0.5, 0.5, 0.2255], ["Si", 0.6667, 0.8333, 0.2255], ["Si", 0.5, 1.0, 0.2255], ["Si", 0.6667, 0.3333, 0.2255], ["Si", 0.8333, 0.6667, 0.2255], ["Si", 0.8333, 0.1667, 0.2255], ["C", 0.1667, 0.6667, 0.2396], ["C", 0.3333, 0.0, 0.2396], ["C", 0.1667, 0.1667, 0.2396], ["C", 0.3333, 0.5, 0.2396], ["C", 0.5, 0.8333, 0.2396], ["C", 0.5, 0.3333, 0.2396], ["C", 0.6667, 0.6667, 0.2396], ["C", 0.8333, 0.0, 0.2396], ["C", 0.6667, 0.1667, 0.2396], ["C", 0.8333, 0.5, 0.2396], ["C", 0.0, 0.8333, 0.2396], ["C", 0.0, 0.3333, 0.2396], ["H", 0.1667, 0.6667, 0.2636], ["H", 0.3333, 0.0, 0.2636], ["H", 0.1667, 0.1667, 0.2636], ["H", 0.3333, 0.5, 0.2636], ["H", 0.5, 0.8333, 0.2636], ["H", 0.5, 0.3333, 0.2636], ["H", 0.6667, 0.6667, 0.2636], ["H", 0.8333, 0.0, 0.2636], ["H", 0.6667, 0.1667, 0.2636], ["H", 0.8333, 0.5, 0.2636], ["H", 0.0, 0.8333, 0.2636], ["H", 0.0, 0.3333, 0.2636], ["O", 0.6723, 0.3377, 0.9634], ["O", 0.3569, 0.0342, 0.8698], ["O", 0.6826, 0.6517, 0.9103], ["La", 0.6898, 0.9665, 0.8663], ["Sn", 0.61, 0.9568, 0.6728], ["Sn", 0.2427, 0.609, 0.6882], ["O", 0.7141, 0.2781, 0.7553], ["O", 0.9736, 0.9736, 0.7468], ["La", 0.3997, 0.0525, 0.9245], ["La", 0.2451, 0.7554, 0.784], ["Sn", 0.3337, 0.3463, 0.678], ["O", 0.1151, 0.8427, 0.8276], ["O", 0.0369, 0.563, 0.8404], ["O", 0.8525, 0.93, 0.8096], ["O", 0.9435, 0.2206, 0.7426], ["O", 0.2788, 0.1945, 0.7689], ["O", 0.3892, 0.52, 0.9093], ["O", 0.3331, 0.6658, 0.6491], ["O", 0.691, 0.4274, 0.8574], ["Sn", 0.9033, 0.7225, 0.7454], ["Sn", 0.326, 0.6068, 0.8481], ["O", 0.6147, 0.0819, 0.8328], ["O", 0.8235, 0.6612, 0.6503], ["La", 0.2285, 0.42, 0.7544], ["La", 0.1366, 0.5724, 0.9267], ["La", 0.9625, 0.133, 0.6894], ["O", 0.8106, 0.6056, 0.7866], ["O", 0.3521, 0.6709, 0.9611], ["O", 0.924, 0.7896, 0.7024], ["O", 0.8366, 0.1505, 0.9652], ["O", 0.2129, 0.1771, 0.9082], ["O", 0.1252, 0.8313, 0.903], ["Sn", 0.545, 0.2064, 0.8549], ["Sn", 0.5303, 0.7039, 0.9339], ["Sn", 0.0853, 0.2081, 0.8795], ["O", 0.1686, 0.3305, 0.6524], ["O", 0.6163, 0.1043, 0.7032], ["O", 0.0451, 0.3322, 0.9082], ["Sn", 0.0061, 0.7012, 0.6738], ["La", 0.8142, 0.2599, 0.9269], ["O", 0.5073, 0.0113, 0.9623], ["O", 0.6754, 0.8246, 0.9635], ["O", 0.1668, 0.8357, 0.9615], ["O", 0.164, 0.8459, 0.6491], ["O", 0.1322, 0.6936, 0.7053], ["Sn", 0.4933, 0.1708, 0.6801], ["O", 0.3704, 0.8054, 0.8323], ["O", 0.0078, 0.9965, 0.9619], ["O", 0.2606, 0.6833, 0.8825], ["Sn", 0.9159, 0.0785, 0.7751], ["O", 0.9865, 0.4738, 0.9651], ["O", 0.4425, 0.4532, 0.7904], ["O", 0.0766, 0.5225, 0.7639], ["O", 0.4572, 0.9968, 0.7665], ["O", 0.5032, 0.2277, 0.8086], ["O", 0.5235, 0.3573, 0.9125], ["Sn", 0.5609, 0.5072, 0.8765], ["O", 0.556, 0.8544, 0.9055], ["O", 0.6995, 0.9995, 0.7743], ["O", 0.1942, 0.2126, 0.7112], ["O", 0.3442, 0.1828, 0.9624], ["Sn", 0.2288, 0.8284, 0.8609], ["O", 0.5158, 0.5056, 0.9626], ["O", 0.1987, 0.3926, 0.8538], ["Sn", 0.0141, 0.8501, 0.9367], ["O", 0.6518, 0.8224, 0.6491], ["O", 0.5316, 0.6486, 0.8497], ["O", 0.19, 0.3511, 0.9631], ["Sn", 0.3322, 0.3387, 0.9361], ["Sn", 0.3234, 0.2596, 0.8131], ["O", 0.6842, 0.6591, 0.7439], ["O", 0.0708, 0.2544, 0.7959], ["O", 0.7151, 0.9239, 0.7087], ["O", 0.1502, 0.1217, 0.8388], ["Sn", 0.9799, 0.9119, 0.8409], ["O", 0.4385, 0.8059, 0.6998], ["O", 0.3631, 0.5177, 0.704], ["O", 0.937, 0.9792, 0.8801], ["O", 0.4451, 0.728, 0.7619], ["O", 0.6488, 0.3125, 0.6516], ["O", 0.0739, 0.414, 0.7054], ["O", 0.3378, 0.044, 0.71], ["Sn", 0.6335, 0.1464, 0.7908], ["O", 0.5055, 0.3528, 0.7015], ["O", 0.4928, 0.4984, 0.6503], ["O", 0.114, 0.8433, 0.7566], ["O", 0.6198, 0.1503, 0.8917], ["La", 0.581, 0.3917, 0.7518], ["O", 0.99, 0.0062, 0.6514], ["Sn", 0.9207, 0.3996, 0.7356], ["Sn", 0.192, 0.0438, 0.7361], ["La", 0.6173, 0.7073, 0.792], ["O", 0.8332, 0.5223, 0.7254], ["O", 0.9168, 0.1982, 0.8541], ["Sn", 0.7085, 0.5042, 0.9361], ["O", 0.2361, 0.538, 0.8072], ["O", 0.8734, 0.51, 0.915], ["O", 0.4808, 0.0039, 0.6489], ["O", 0.0078, 0.5301, 0.6521], ["O", 0.4195, 0.3216, 0.8546], ["O", 0.8229, 0.7033, 0.8456], ["O", 0.3393, 0.1821, 0.6518], ["La", 0.6603, 0.6703, 0.6882], ["Sn", 0.8498, 0.5444, 0.827], ["O", 0.8478, 0.6794, 0.9625], ["Sn", 0.024, 0.3716, 0.8256], ["Sn", 0.548, 0.9191, 0.7368], ["O", 0.8274, 0.3438, 0.8105], ["O", 0.7961, 0.1299, 0.6514]]}, "definitions": "The barrier for holes is the channel's valence edge less the insulator's, and that for electrons is the insulator's conduction edge less the channel's. By our own rule, the glass's valence edge passes over one filled level for every 20 anions, which in oxides usually puts it 0.2 to 0.7 eV under the highest, and with nitrogen can put it further. Its conduction edge passes over up to as many empty levels that are spread over fewer than ten atoms.", "run_times": ["r²SCAN and HSE06 on the channel's crystal (8 atoms): 8 s on 16 vCPUs (Intel Xeon).", "melt, quench and vibrations of the glass with PET-MAD, 6 runs (114 atoms): 973 to 2,774 s each on 4 vCPUs (AMD EPYC, Intel Xeon).", "r²SCAN relaxation of the glass in the DFT code, 6 runs (114 atoms): 178 to 932 s each on 16 vCPUs (AMD EPYC, Intel Xeon).", "levels of the glass in the DFT code, once with HSE06 and twice with dielectric-dependent PBE0, 6 runs (114 atoms): 423 to 770 s each on 16 vCPUs (AMD EPYC, Intel Xeon).", "melt and quench of the insulator on the channel with PET-MAD, 10 runs (277 atoms): 722 to 1,480 s each on 16 vCPUs (AMD EPYC, Intel Xeon).", "r²SCAN relaxation of the stack in the DFT code, 10 runs (373 atoms): 192 to 1,223 s each on 16 vCPUs (AMD EPYC, Intel Xeon)."]}